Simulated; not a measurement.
{"formula": "Rb2LiPuF6", "space_group": "Fm-3m", "property": "Bader charges", "method": {"name": "r²SCAN+U (U = 1 eV on Pu), with Bader's analysis of the density", "program": "our DFT code", "known_error": "In our tests on over 100 crystals, our DFT code's and VASP's mean charges of an element differed by 0.01 e in the median, and by about 0.3 e at most, in perchlorates, where our DFT code's match a calculation with all the electrons."}, "notes": ["A Bader charge is not an oxidation state: in a salt it's usually smaller, and in an alloy it also counts how the atoms share the space.", "Our own script averages the atoms' charges, and gives any maximum of the density on a bond between two like atoms of a non-metal or metalloid to those atoms.", "The values leave out spin–orbit coupling.", "The remaining notes are on the crystal's structure and ground state.", "With spin–orbit coupling a gap in r²SCAN+U is usually too narrow, so it needn't be nearer the real one than the gap without.", "r²SCAN+U can choose the wrong magnetic order, or give one to a crystal that really has none."], "caution": "The crystal's structure or ground state is in some doubt; see the notes after the results.", "structure": {"cell": {"a": 8.7}, "sites": [["Rb", "8c", 0.25, 0.25, 0.25], ["Li", "4a", 0, 0, 0], ["Pu", "4b", 0.5, 0.5, 0.5], ["F", "24e", 0.2385, 0, 0]], "relaxed_in": "r²SCAN+U (U = 1 eV on Pu)", "starting_structure": "a calculated one from the Alexandria database"}, "values": {"mean_charges_e": {"Rb": 0.9, "Li": 0.93, "Pu": 2.24, "F": -0.83}, "mean_basin_volumes_Å3": {"Rb": 24.6, "Li": 3.1, "Pu": 18.0, "F": 15.7}}, "ground_state": {"method": "r²SCAN+U", "program": "our DFT code", "energy_above_hull_meV_per_atom": 68, "magnetic_order": "ferromagnetic", "kind_of_order_is_decided_in_this_method": false}, "notes_on_the_results": {"notes": ["The remaining notes are on the crystal's structure and ground state.", "The ground state's moments on plutonium are the spins alone, without the orbital moments that spin–orbit coupling brings. The real moments on plutonium, and their order, may be quite different, or they may vanish.", "The magnetic order is undecided, since the lowest states are too close to rank with confidence.", "An order of the f orbitals strains the crystal by up to 0.4% and shifts atoms by up to 0.02 Å, which is averaged out in the structure that is given."]}, "run_times": {"this_property": ["Our DFT code, r²SCAN+U single point with Bader charges (10 atoms, 6×6×6 k-mesh, spin-polarised): 48 s on 4 vCPUs (Intel Xeon)."]}}